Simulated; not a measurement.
{"property": "XPS core-level shifts at a defect", "host": "monoclinic ZrO₂", "formula": "ZrO2", "space_group": "P2_1/c", "defect": "C on a site of O next to Sr on a site of Zr", "symbol": "C_O–Sr_Zr(+2)", "charge": 2, "series": ["Core-level shifts of C in monoclinic ZrO₂", "Core-level shifts of Sr in monoclinic ZrO₂", "Core-level shifts of the host's atoms around a guest on a site of O next to Sr on a site of Zr in monoclinic ZrO₂"], "method": "Every value is calculated by DFT, and not measured, in the plane-wave PAW program VASP 6.6.1. The cell has 144 sites, on a lattice from r²SCAN in our DFT code, with one mean-value k-point, a cutoff of 410 eV and the PAW files C, O, Sr_sv and Zr_sv. The start is the lowest state of this charge in an earlier search of many sites, shapes and spins, in r²SCAN and HSE06. Its relaxation is in the meta-GGA r²SCAN, as a closed shell. That state's bonds, charges and core levels are used to choose at most three atoms, within 5.5 Å of the defect. On that structure, r²SCAN, the screened hybrid HSE06 and the GGA PBEsol give each one's binding energy as the difference of two total energies (ΔSCF), without and with a whole core hole. Its electron leaves the cell, the valence electrons relax, and the atoms and the other core electrons are held. The hole has no spin, and there is no spin–orbit coupling. Such an energy holds a constant of the PAW file, so only its shift is given, from a reference in the same supercell. Our own code aligns each cell with the perfect one by its far atoms' core levels, and takes out the potential of a charged defect's images, as Kumagai and Oba's point charges (Phys. Rev. B 89, 195205) in the crystal's calculated static permittivity. Bader charges are from critic2, with the smooth valence density summed in the whole density's basins, so they can differ from all-electron ones. The warm-ups start from neutral atoms' density, which in a charged cell draws a harmless warning from VASP's mixer (BRMIX).", "definitions": "A positive shift is to a higher binding energy. It's that between two peaks of one sample, with one Fermi level, in the limit of few defects. A defect that moves the Fermi level also moves all the peaks together, which isn't counted. A charged defect's own potential is counted, with no screening by free carriers or by a nearby defect of the other sign. The initial-state part is from the Kohn–Sham core level in the ground state, and the screening part is the rest, which is negative where the electrons screen the hole better than at the reference. The final state is the one that an SCF with a closed shell reached, and there are no satellites, widths or intensities. Few atoms lie beside a dilute defect, so a shift doesn't show that its peak could be seen. A small v is a vacancy.", "lab_check": "This method missed its lab check, whose mark was a mean miss of 25%. On 36 shifts of a host's atom with one or two known bonds changed, r²SCAN's mean miss was 0.63 eV, or 56% of the measured shifts' mean size (59% in HSE06 and 52% in PBEsol). Of the 34 that were measured at 0.3 eV or more, it gave 33 the right sign and 1 almost no shift, but it gave the smaller shift of Si–H in silicon the wrong sign. All are lines of O, C, Si, Ge or As, so no metal's line was checked, and none was measured at a lone defect in a bulk crystal. They are of the same bond at a surface, at an interface or in a film, where its strain, screening and charge differ. Our shift was too large in 13 of the 14 where our defect was charged (mostly O–H), and too small in 15 of the 22 where it was neutral. On 6 shifts between two forms of a guest, mostly in heavily doped or implanted samples, r²SCAN's mean miss was 2.55 eV (89%), with every sign right. Most of that miss is from two shifts in SiO₂ between forms of opposite charge, which it made about 2.5 times too large.", "known_error": "In our tests in r²SCAN, a cell about twice as large moved 35 shifts at 16 charged defects by a mean 0.02 eV (1.5% of their mean size) and at most 0.08, and 12 shifts at 6 neutral ones by a mean 0.04 eV (6%) and at most 0.15, at a deep defect in silicon. A cutoff of 600 eV with harder PAW files for the light elements moved 20 shifts by a mean 0.01 eV (0.7%). Like atoms' core levels in the perfect cells differ by up to 0.04 eV, and mostly by under 0.01, so a shift of under 0.1 eV means little. Searching 61 defects again, with three times the random moves, found a lower state at 7 of their 183 stable charges (4%).", "lines": [{"line": "C 1s", "atom": "C1", "which": "the defect's own C", "neighbours_in_r²SCAN": "2 O at 1.31 to 1.32 Å and 2 Zr at 2.36 to 2.64 Å", "Bader_charge_in_r²SCAN_e": 1.17, "against": "the line of C_i(+4) in the same crystal", "note": "With the hole in the reference the lowest empty level lies only 0.03 eV in r²SCAN and 0.03 eV in PBEsol above the highest filled one, at this k-point. So some charge may have fallen towards that hole, or another final state may lie close by, and this shift is less sure.", "shift_eV": {"r²SCAN": -3.8, "HSE06": -3.82, "PBEsol": -3.5}, "agreement_between_methods": "The three methods agree on the sign. They span 0.32 eV, or 9% of their mean size.", "parts_in_r²SCAN_eV": {"initial_state": -3.42, "screening": -0.38}, "alignment_and_images_included_in_r²SCAN_eV": -0.44, "reference_sites_in_r²SCAN": [{"neighbours": "3 O at 1.28 to 1.29 Å and 3 Zr at 2.48 to 2.87 Å", "Bader_charge_e": 2.27}]}, {"line": "Sr 3d", "atom": "Sr2", "which": "the defect's own Sr", "neighbours_in_r²SCAN": "6 O at 2.34 to 2.48 Å and 1 C at 2.95 Å", "Bader_charge_in_r²SCAN_e": 1.58, "against": "the line of Sr_Zr(-2) in the same crystal", "shift_eV": {"r²SCAN": 1.95, "HSE06": 2.02, "PBEsol": 1.85}, "agreement_between_methods": "The three methods agree on the sign. They span 0.17 eV, or 9% of their mean size.", "parts_in_r²SCAN_eV": {"initial_state": 1.92, "screening": 0.03}, "alignment_and_images_included_in_r²SCAN_eV": 0.65, "reference_sites_in_r²SCAN": [{"neighbours": "7 O at 2.28 to 2.47 Å", "Bader_charge_e": 1.58}]}, {"line": "O 1s", "atom": "O3", "which": "the O whose bonds the defect changes most, or one of several such, which is on or near a site of its own, 1.3 Å from the nearest part of the defect", "neighbours_in_r²SCAN": "1 C at 1.31 Å, 2 Zr at 2.16 to 2.35 Å and 1 Sr at 2.40 Å", "Bader_charge_in_r²SCAN_e": -1.32, "against": "the line of O on the same kind of site in the perfect crystal", "shift_eV": {"r²SCAN": 3.25, "HSE06": 3.35, "PBEsol": 3.12}, "shift_from_the_mean_line_of_all_its_sites_eV": {"r²SCAN": 3.02, "HSE06": 3.1, "PBEsol": 2.9}, "agreement_between_methods": "The three methods agree on the sign. They span 0.23 eV, or 7% of their mean size.", "parts_in_r²SCAN_eV": {"initial_state": 2.66, "screening": 0.59}, "alignment_and_images_included_in_r²SCAN_eV": 0.28, "reference_sites_in_r²SCAN": [{"share": 0.5, "neighbours": "4 Zr at 2.15 to 2.27 Å", "Bader_charge_e": -1.36, "shift_from_the_mean_eV": 0.22}, {"is_this_atom's": true, "share": 0.5, "neighbours": "3 Zr at 2.05 to 2.16 Å", "Bader_charge_e": -1.3, "shift_from_the_mean_eV": -0.22}]}], "structure_in_r²SCAN": {"shape": "One C lies between the sites, with 2 O at 1.31 to 1.32 Å and 2 Zr at 2.36 to 2.64 Å. One Sr lies on a 7-fold site of Zr, with 6 O at 2.34 to 2.48 Å and 1 C at 2.95 Å. A 3-fold site of O is empty, 4.46 Å from the C and 1.98 Å from the Sr. Those two atoms are 2.95 Å apart. The empty site of O is of kind 2 of 2, which has 3 Zr at 2.05 to 2.16 Å in the perfect crystal.", "largest_force_eV_per_Å": 0.03, "triplet_above_the_closed_shell_at_this_structure_and_k_point_eV": 2.7, "nearest_and_most_shifted_atoms": {"columns": "atom, x, y and z (Å from the defect's middle), Bader charge (e), and initial-state shift (eV; C 1s, O 1s, Sr 3d and Zr 3d) from its own site in the perfect crystal, or for one of the defect's own atoms from its reference", "rows": ["C1 -0.188 2.325 -0.691 +1.17 -3.42", "Sr2 0.655 -0.409 0.031 +1.58 +1.92", "O3 -0.951 1.262 -0.579 -1.32 +2.66", "O4 -0.433 3.155 0.306 -1.31 +2.74", "Zr5 -2.412 -3.112 0.331 +2.59 +0.45", "O6 1.474 1.234 1.476 -1.35 +0.02", "O7 -0.234 -1.215 -1.982 -1.31 +0.02", "O8 1.784 -1.576 1.727 -1.36 +0.19", "Zr9 1.121 2.630 -2.632 +2.63 -0.07", "Zr10 0.368 -2.679 2.764 +2.61 +0.28", "O11 -1.400 -3.577 2.124 -1.33 +0.55", "O12 2.387 -1.611 -1.130 -1.35 -0.21", "O13 1.985 1.197 -1.310 -1.31 -0.10", "O14 0.077 4.377 -2.109 -1.28 +0.14", "O15 -0.545 1.438 -3.084 -1.28 +0.27", "Zr16 -2.559 2.244 0.477 +2.62 +0.53", "O17 -2.826 -1.531 -1.019 -1.37 +0.56", "O18 -1.433 1.505 2.115 -1.32 +0.61", "O19 -3.814 -4.181 1.340 -1.32 +0.68", "O20 -3.333 3.758 1.637 -1.34 +0.63", "O21 0.992 -4.087 4.065 -1.34 +0.56", "O22 -3.889 1.036 1.427 -1.34 +0.69"]}, "references": {"C_i(+4)": "One C lies between the sites, with 3 O at 1.28 to 1.29 Å and 3 Zr at 2.48 to 2.87 Å.", "Sr_Zr(-2)": "One Sr lies on a 7-fold site of Zr, with 7 O at 2.28 to 2.47 Å."}, "primitive_cell_Å": ["5.1534 0.0000 -0.0098", "0.0000 5.2249 0.0000", "-0.8617 0.0000 5.2606"], "supercell_matrix": [[-1, -2, -1], [1, -2, 1], [-2, 1, 1]], "nearest_image_Å": 12.5}, "run_times": ["r²SCAN relaxation in VASP, with core levels and a triplet's single point, 3 runs (144 to 145 atoms): 816 to 2,032 s each on 16 vCPUs (AMD EPYC).", "r²SCAN relaxation of the perfect cell in VASP, with core levels and Bader charges (144 atoms): 405 s on 16 vCPUs (AMD EPYC).", "r²SCAN single point in VASP, and its Bader charges in critic2, 4 runs (144 to 145 atoms): 268 to 344 s each on 16 vCPUs (AMD EPYC).", "r²SCAN single points without a core hole and with each, in VASP, from a semilocal warm-up, 4 runs (144 to 145 atoms): 554 to 807 s each on 16 vCPUs (AMD EPYC, Intel Xeon).", "HSE06 single point without a core hole, in VASP, from a semilocal warm-up, 4 runs (144 to 145 atoms): 1,088 to 1,571 s each on 16 vCPUs (AMD EPYC).", "HSE06 single point with a core hole, in VASP, from a semilocal warm-up, 7 runs (144 to 145 atoms): 1,055 to 1,860 s each on 16 vCPUs (AMD EPYC, Intel Xeon).", "PBEsol single points without a core hole and with each, in VASP, from a semilocal warm-up, 4 runs (144 to 145 atoms): 274 to 523 s each on 16 vCPUs (AMD EPYC, Intel Xeon).", "PBEsol single point without a core hole, in VASP, from a semilocal warm-up (144 atoms): 140 s on 16 vCPUs (AMD EPYC)."]}